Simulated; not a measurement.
{"formula": "Li2HfO3", "space_group": "C2/c", "property": "electronic permittivity and Born charges", "method": {"name": "HSE06 perturbation theory, with the ions held, on the structure from r²SCAN", "program": "dft", "known_error": "In our tests of HSE06 on 19 crystals without moments, the electronic permittivity was typically 2% from the measured one, and at worst 35% too low."}, "notes": ["The indices and the reflectance, at normal incidence, hold well below the gap and above the vibrations, and the polarisability is by Clausius and Mossotti's relation. A single permittivity is a mean over directions, and the single index and the reflectance follow from the mean electronic permittivity. The principal indices are listed lowest first, and the birefringence is their spread.", "Tensors have x along a and y in the plane of a and b, and a Born tensor is that of the atom at its site's listed position, with a row for each direction of the field. An element's sites are numbered in the structure's order.", "The structure's stability wasn't tested in HSE06.", "The values leave out spin–orbit coupling.", "The remaining notes are on the crystal's structure and ground state.", "The gap in r²SCAN is typically 20 to 30% too narrow, by our tests."], "values": {"electronic_permittivity": 3.57, "refractive_index": 1.89, "principal_refractive_indices": [1.836, 1.888, 1.946], "birefringence": 0.11, "reflectance_below_the_gap": 0.095, "electronic_polarisability_Å3_per_formula_unit": 6.57, "electronic_permittivity_tensor": [[3.38, 0, -0.07], [0, 3.57, 0], [-0.07, 0, 3.77]], "born_charges_e": [{"site": "Li1", "mean": 1.11, "tensor": [[1.09, 0, -0.02], [0, 1.21, 0], [-0.01, 0, 1.03]]}, {"site": "Li2", "mean": 1.09, "tensor": [[1.28, 0, 0.07], [0, 0.96, 0], [0.02, 0, 1.02]]}, {"site": "Hf", "mean": 4.97, "tensor": [[4.17, 0, -0.13], [0, 5.04, 0], [-0.08, 0, 5.7]]}, {"site": "O1", "mean": -2.5, "tensor": [[-1.93, 0.79, -0.63], [0.8, -2.95, 1.16], [-0.69, 1.15, -2.62]]}, {"site": "O2", "mean": -2.33, "tensor": [[-2.3, 0.11, 0.35], [0.1, -2.13, 0.59], [0.38, 0.62, -2.57]]}]}, "structure": {"cell": {"a": 5.363, "b": 8.967, "c": 5.359, "beta": 112.29}, "sites": [["Li", "4e", 0, 0.2407, 0.25], ["Li", "4e", 0, 0.9249, 0.25], ["Hf", "4e", 0, 0.5913, 0.25], ["O", "4c", 0.25, 0.25, 0], ["O", "8f", 0.2298, 0.4243, 0.5135]], "relaxed_in": "r²SCAN", "starting_structure": "a calculated one from the Materials Cloud three-dimensional crystals database, as copied in the data set Massive Atomic Diversity"}, "ground_state": {"method": "r²SCAN", "program": "dft", "energy_above_hull_meV_per_atom": 0, "magnetic_order": "none"}, "run_times": {"this_property": ["HSE06 single point (12 atoms, 3×3×3 k-mesh): 6 s on 16 vCPUs (Intel Xeon).", "HSE06 DFPT permittivity and Born charges with their ground state (12 atoms, 3×3×3 k-mesh, further k-points of its own for the field's response): 56 s on 16 vCPUs (Intel Xeon).", "Together these used 17 vCPU-minutes."]}}